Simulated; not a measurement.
{"formula": "CrCoRu", "space_group": "P2_1/m", "property": "electric field gradients and quadrupole couplings", "method": {"name": "r²SCAN", "program": "dft", "known_error": "In our tests on 74 crystals, none a known magnet or with a U, 83 quadrupole couplings lay typically 10% from the measured ones, but small ones can be far off, and in four salts with nearly degenerate d orbitals Fe's Mössbauer splittings were mostly 1.6 to 3 times too large."}, "notes": ["The gradients are for atoms at rest. Vzz is the tensor's principal value of largest size. A coupling is the size of eQVzz/h, for the isotope's tabulated quadrupole moment Q (Stone, IAEA, INDC(NDS)-0833, 2021).", "The gradients are those of the magnetic state, whose order, uneven filling of the orbitals or slight distortion can give a site a gradient or an asymmetry that the structure's symmetry forbids. Where it makes a site's atoms differ, the largest is given. An NQR line leaves out the hyperfine field of that order, which would split it.", "The remaining notes are on the crystal's structure and ground state.", "r²SCAN puts the magnetic metals Cr, Fe and Co too low in energy beside many of their compounds, so one that has been made can seem unstable, most of all where that element is among its competing phases.", "r²SCAN can give a metal moments that are too large, or that the real one lacks, and can choose the wrong order."], "caution": "Some of these results are doubtful; see the notes after them.", "structure": {"cell": {"a": 4.54, "b": 4.188, "c": 4.513, "beta": 119.61}, "sites": [["Cr", "2e", 0.176, 0.25, 0.1748], ["Co", "2e", 0.4978, 0.25, 0.8428], ["Ru", "2e", 0.8182, 0.25, 0.4953]], "relaxed_in": "r²SCAN", "starting_structure": "a calculated one from the Alexandria database"}, "values": {"sites": {"Cr": {"Vzz_1e21_V_per_m2": -0.8, "asymmetry": 0.04, "isotope": "53Cr", "quadrupole_coupling_size_MHz": 2.9, "highest_NQR_line_MHz": 1.45}, "Co": {"Vzz_1e21_V_per_m2": 1.13, "asymmetry": 0.76, "Vzz_axis": "at 81° to its shortest bond (to Co)", "isotope": "59Co", "quadrupole_coupling_size_MHz": 11.4, "highest_NQR_line_MHz": 2.3}, "Ru": {"Vzz_1e21_V_per_m2": 2.08, "asymmetry": 0.5, "isotope": "101Ru", "quadrupole_coupling_size_MHz": 23.1, "highest_NQR_line_MHz": 6.63}}}, "ground_state": {"method": "r²SCAN", "program": "dft", "energy_above_hull_meV_per_atom": 181, "magnetic_order": "ferrimagnetic"}, "notes_on_the_results": {"notes": ["By Löwdin's projections, Co's d orbitals hold 7.72 electrons, and dxy + dx²−y² − (dxz + dyz)/2 − dz² is −0.01, with z along the axis of Vzz. These counts move charge from anions to cations, so they compare only between sites with like neighbours, and to about 0.03 electron. A positive imbalance makes Vzz more positive, but uneven p orbitals, which aren't counted, often outweigh it.", "At Cr and Ru, a coarser mesh of k-points may change the gradient by up to a quarter, or by 0.04 × 10²¹ V/m² where it is small.", "The remaining notes are on the crystal's structure and ground state.", "The ground state leaves out spin–orbit coupling, which is strong on Ru, and can change or remove the moments, and with them the order and any gap."]}, "run_times": {"this_property": ["r²SCAN single point with electric field gradients, 2 runs (6 atoms, spin-polarised): 81 s (2,496 k-points) and 2.2 min (5,488 k-points) on 16 vCPUs (AMD EPYC).", "r²SCAN single point (6 atoms, 1,152 k-points, spin-polarised): 48 s on 16 vCPUs (AMD EPYC).", "Together these used 70 vCPU-minutes."]}}